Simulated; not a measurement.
{"formula": "Ba2ZnS2F2", "space_group": "P-4m2", "property": "orbital make-up of the electronic states", "method": {"name": "r²SCAN, with Löwdin's projections of the states", "program": "our DFT code", "known_error": "In our tests on 61 crystals, our DFT code and VASP agreed within 0.05 eV on a centre and 1 point on a share nine times in ten, but another choice of orbitals often changes a share by 10 to 60% of itself, and typically moves a centre by 0.1 eV, or by 0.3 for an early metal's d and 0.7 for a metal's p."}, "notes": ["Our DFT code projects the states on free atoms' orbitals, made orthogonal by Löwdin's method, and our own script averages over energy, so counts and shares are approximate.", "A shell's centre is the mean energy of the middle 80% of its filled states, over all its element's atoms, and its marks are the means around their 10% and 90% points. Its count includes its share of the bonds, so a formally empty shell has one too.", "What a shell has below the lowest energy that is counted, as in the 2s bands of N, O and F, is left out, so its count can be short.", "In our tests against measurement (in arXiv:1505.05245 and arXiv:2007.11150), r²SCAN put the d states of Zn and Cd 1.6 to 3.2 eV too high.", "Energies are from the valence-band top, and states are counted down to −12 eV, or −17 for Ba 5p and Zn 3d. A shell may have gaps between its marks, so its centre is a mean and needn't be a level. Weight in a distant band can pull a mark far out, and the centre too.", "The shares of the highest filled and the lowest empty state are means over any states that are degenerate with them. Those within 0.3 eV can differ, since a flatter band nearby can outweigh that state.", "The empty d shell of Ba is projected on for the shares, and not for the counts.", "The d shell of Ba is wide enough to take in part of the neighbours' states, so its weight in the filled states can be too high.", "These states are calculated without spin–orbit coupling, which would split Ba 5p.", "The remaining notes are on the crystal's structure and ground state.", "The gap in r²SCAN is typically 20 to 30% too narrow, by our tests."], "caution": "Some of these results are doubtful; see the notes after them.", "structure": {"cell": {"a": 4.097, "c": 9.028}, "sites": [["Ba", "2g", 0, 0.5, 0.3204], ["Zn", "1a", 0, 0, 0], ["S", "2g", 0, 0.5, 0.8559], ["F", "1c", 0.5, 0.5, 0.5], ["F", "1d", 0, 0, 0.5]], "relaxed_in": "r²SCAN", "starting_structure": "a calculated one from the Open Quantum Materials Database"}, "values": {"filled_shells": {"Ba 5p": {"electrons_per_atom": 5.9, "centre_eV": -11.59, "lower_mark_eV": -12.3, "upper_mark_eV": -10.2}, "Zn 3d": {"electrons_per_atom": 10.0, "centre_eV": -6.04, "lower_mark_eV": -6.2, "upper_mark_eV": -5.8}, "S 3p": {"electrons_per_atom": 5.3, "centre_eV": -1.38, "lower_mark_eV": -3.8, "upper_mark_eV": -0.3}, "F 2p": {"electrons_per_atom": 5.8, "centre_eV": -4.18, "lower_mark_eV": -4.7, "upper_mark_eV": -3.6}}, "shares_within_0.3_eV_of_the_valence_band_top_percent": {"S 3p": 89, "Ba 5d": 6, "Zn 3d": 2, "F 2p": 1, "the rest": 3}, "shares_within_0.3_eV_of_the_conduction_band_bottom_percent": {"Ba 5d": 31, "S 3p": 12, "F 2p": 1, "Zn 3d": 1, "the rest": 55}, "shares_of_the_highest_filled_state_percent": {"S 3p": 91, "Ba 5d": 4, "Zn 3d": 2, "F 2p": 1, "the rest": 2}, "shares_of_the_lowest_empty_state_percent": {"Ba 5d": 31, "S 3p": 10, "Zn 3d": 1, "the rest": 58}}, "ground_state": {"method": "r²SCAN", "program": "our DFT code", "energy_above_hull_meV_per_atom": 52, "magnetic_order": "none"}, "notes_on_the_results": {"notes": ["The highest energy at which Ba 5p holds most of the states is −11.29 eV, with no empty range between that and the next filled states.", "The rest of the states lies in shells that aren't named, such as most elements' outer s, or in no orbital, as between the atoms. At the conduction-band bottom it is so large that the named shells are a poor description. Most metals' empty p shells aren't projected on, so their neighbours' counts and shares take in part of that weight."]}, "run_times": {"this_property": ["Our DFT code, r²SCAN single point with density of states, 2 runs (7 atoms, 108 k-points, 1,176-point k-mesh for the density of states): 39 to 45 s each on 4 vCPUs (AMD EPYC).", "Of these, the runs added for the analysis of the shells (methods run: r²SCAN) used 2.6 vCPU-minutes.", "Of these, the runs added for the analysis of the band edges (methods run: r²SCAN) used 3.0 vCPU-minutes.", "A calculation may also rest on runs that weren't added for it."]}}